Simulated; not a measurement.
{"formula": "SbNS2Cl6", "space_group": "Immm", "property": "orbital make-up of the electronic states", "method": {"name": "r²SCAN+rVV10, with Löwdin's projections of the states", "program": "our DFT code", "known_error": "In our tests on 61 crystals, our DFT code and VASP agreed within 0.05 eV on a centre and 1 point on a share nine times in ten, but another choice of orbitals often changes a share by 10 to 60% of itself, and typically moves a centre by 0.1 eV, or by 0.3 for an early metal's d and 0.7 for a metal's p."}, "notes": ["Our DFT code projects the states on free atoms' orbitals, made orthogonal by Löwdin's method, and our own script averages over energy, so counts and shares are approximate.", "A shell's centre is the mean energy of the middle 80% of its filled states, over all its element's atoms, and its marks are the means around their 10% and 90% points. Its count includes its share of the bonds, so a formally empty shell has one too.", "What a shell has below the lowest energy that is counted, as in the 2s bands of N, O and F, is left out, so its count can be short.", "Energies are from the valence-band top, and states are counted down to −12 eV, or −17 for Sb 5s. A shell may have gaps between its marks, so its centre is a mean and needn't be a level. Weight in a distant band can pull a mark far out, and the centre too.", "The shares of the highest filled and the lowest empty state are means over any states that are degenerate with them. Those within 0.3 eV can differ, since a flatter band nearby can outweigh that state.", "The rest of the states lies in shells that aren't named, such as most elements' outer s, or in no orbital, as between the atoms.", "These states are calculated without spin–orbit coupling, which would split Sb 5p."], "caution": "The crystal's structure or ground state is in some doubt; see the notes after the results.", "structure": {"cell": {"a": 6.994, "b": 7.884, "c": 9.14}, "sites": [["Sb", "2a", 0, 0, 0], ["N", "2c", 0.5, 0.5, 0], ["S", "4h", 0, 0.1894, 0.5], ["Cl", "4g", 0, 0.3014, 0], ["Cl", "8m", 0.2452, 0, 0.1834]], "relaxed_in": "r²SCAN+rVV10", "starting_structure": "a measured one from the Crystallography Open Database"}, "values": {"filled_shells": {"Sb 5s": {"electrons_per_atom": 1.3, "centre_eV": -10.34, "lower_mark_eV": -15.5, "upper_mark_eV": -8.0}, "Sb 5p": {"electrons_per_atom": 1.4, "centre_eV": -4.12, "lower_mark_eV": -4.5, "upper_mark_eV": -3.7}, "N 2p": {"electrons_per_atom": 3.0, "centre_eV": -5.84, "lower_mark_eV": -6.1, "upper_mark_eV": -5.0}, "S 3p": {"electrons_per_atom": 3.4, "centre_eV": -3.1, "lower_mark_eV": -7.0, "upper_mark_eV": -0.4}, "Cl 3p": {"electrons_per_atom": 5.4, "centre_eV": -1.56, "lower_mark_eV": -3.9, "upper_mark_eV": -0.5}}, "shares_within_0.3_eV_of_the_valence_band_top_percent": {"Cl 3p": 68, "S 3p": 31, "the rest": 1}, "shares_within_0.3_eV_of_the_conduction_band_bottom_percent": {"S 3p": 32, "Cl 3p": 31, "Sb 5s": 17, "N 2p": 15, "the rest": 4}, "shares_of_the_highest_filled_state_percent": {"Cl 3p": 80, "S 3p": 20}, "shares_of_the_lowest_empty_state_percent": {"Cl 3p": 59, "Sb 5s": 36, "the rest": 5}}, "ground_state": {"method": "r²SCAN+rVV10", "program": "our DFT code", "energy_above_hull_meV_per_atom": 72, "magnetic_order": "none"}, "notes_on_the_results": {"notes": ["The remaining notes are on the crystal's structure and ground state.", "In our tests on crystals of molecules, so narrow a gap in r²SCAN+rVV10 was typically 25 to 40% narrower than HSE06's, which may itself be too narrow."]}, "run_times": {"this_property": ["Our DFT code, r²SCAN+rVV10 single point with density of states (10 atoms, 5×5×5 k-mesh, 11×11×11 k-mesh for the density of states): 20 s on 16 vCPUs (AMD EPYC)."]}}